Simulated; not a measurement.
{"material": "amorphous SiO₂/largely crystalline HfO₂ with an oxide layer of 75% Ta and 25% Ga", "family": "dipole layers between amorphous silica and largely crystalline hafnia", "design": {"dopant": "Ga", "codopant": "Ta", "share": 75}, "added_cations_1e14_per_cm2": {"Ga": 1.81, "Ta": 5.44}, "method": "Learned potentials made this structure. NEP89 quenched the two films, and PET-MAD relaxed them, and then, with every mass set to 25 u, melted the middle of the stack at 5000 K, held it at 3200 K for 4.5 ps, cooled it to 1400 K in 9 ps and then to 100 K, and relaxed it. r²SCAN at 500 eV (PAW, Γ point, dipole correction) then relaxed it for up to 12 steps, towards 0.12 eV/Å. Atoms tagged 0 stayed where the potentials put them, and those tagged 2 moved as one body. The undoped stacks' and crystalline oxides' values were calculated beforehand in the DFT code, with the same PAW files. A threshold shift is the vacuum step of a blank, which is the same stack with a layer of HfO₂, less this stack's.", "check_against_measurements": "This method missed its check: for six elements, differences between mean shifts were 0.32 V off, where 0.25 was allowed and predicting no change gives 0.44. That supports a large change's direction, and not its size. The other quantities are unchecked. No measured shift was compared for Ga.", "limits": "There is no silicon channel, gate metal or fixed charge, and the layer was put at the interface by hand. The potentials have no explicit long-range electrostatics. PET-MAD's energies favour large dipoles more than r²SCAN's do, so it probably exaggerates differences between layers. The slab's free faces can set its gap. The melt's height is fixed by an assumed volume for each oxide, which the added thickness mostly repeats.", "note": "This is one small glass. Its step scatters from glass to glass by 0.6 to 1.2 V, depending on the layer, so only the mean of many is a prediction. A state's shares are as the DFT code divides it among the atoms, and another division would give other shares.", "zero_of_the_shifts": "The blank only adds HfO₂ to HfO₂, which should shift nothing, yet its vacuum step lies 0.26 ± 0.05 V from that of the stack with no layer, for an unknown cause. So the zero of these shifts is unsure by about that much, and those from the blank were mostly more negative than the measured ones. This layer's mean shift is negative from the blank and positive from the stack with no layer, so the calculation doesn't show which way it moves a threshold.", "threshold_shift_of_all_cells_V": {"mean": -0.124, "standard_error": 0.075, "cells": 127, "mean_from_the_stack_with_no_layer": 0.145}, "r2SCAN": {"vacuum_step_hafnia_less_silica_eV": -1.592, "slab_gap_eV": 4.346, "highest_filled_state_shares": {"Si": 0.0, "O": 0.95, "Hf": 0.04, "Ta": 0.01, "Ga": 0.0}, "lowest_empty_state_shares": {"Si": 0.0, "O": 0.37, "Hf": 0.22, "Ta": 0.4, "Ga": 0.0}, "threshold_shift_V": -0.191, "largest_force_left_eV_per_angstrom": 0.041, "dopants": {"Ga": {"effective_coordination_number": 3.85, "oxygen_bond_angstrom": 1.827, "share_of_its_oxygens_on_Si": 0.5, "share_of_its_oxygens_on_Hf": 0.38}, "Ta": {"effective_coordination_number": 5.13, "oxygen_bond_angstrom": 1.936, "share_of_its_oxygens_on_Si": 0.16, "share_of_its_oxygens_on_Hf": 0.56}}, "Si_O_Si_bridges": 44, "oxygens_on_one_Si": 8, "O_O_bonds": 0}, "structure_from_the_learned_potentials": {"cell_angstrom": [10.5, 10.5, 30.0], "elements": "Si Si Si O O Si O Si O O O O O Si O Si O Si O O O Si O O Si O O O O O Si Si Si O Si Si O Si O O O O Si O Si O O O O O Si Si O O O Si Si O O O Si O O Si O O O O O O O O O O Hf O Hf Hf Hf O O Hf O O O O O O Hf Hf O Hf Hf O O Hf Hf O O Hf Hf Hf O O O Hf O Hf O Hf Hf O O O O O Hf O O Hf O O O O O O O O O O Hf O O O O O Hf O O Hf O O O Hf O O Ta O O O O O Ga Ta O O Ga Ta O O O Ta O Ta O O O Ta O O", "tags": "01111111100001010101110111110010001100111110011111000000000100001001011121112222112112211221212212122121211122121112112211112121121122212122222111111111111111111111111111", "positions_angstrom": [[6.223, 4.49, 6.762], [2.64, 5.614, 10.126], [7.568, 3.178, 9.204], [0.563, 1.474, 14.05], [7.215, 4.926, 12.827], [9.95, 6.649, 12.221], [9.082, 3.564, 9.893], [8.646, 4.138, 12.789], [7.478, 1.939, 15.529], [4.187, 0.811, 6.111], [7.568, 8.087, 6.213], [6.368, 3.982, 8.289], [7.666, 4.291, 6.014], [2.444, 4.451, 15.922], [9.73, 7.758, 7.694], [1.881, 2.412, 13.869], [4.166, 2.169, 8.305], [7.146, 1.889, 11.709], [9.373, 4.705, 7.948], [9.611, 5.082, 11.869], [7.904, 3.27, 20.593], [3.956, 9.481, 11.292], [4.89, 8.663, 6.566], [0.054, 7.678, 11.117], [7.035, 6.455, 12.316], [4.721, 8.294, 10.536], [1.31, 4.645, 9.616], [6.086, 1.678, 12.854], [3.679, 10.112, 8.405], [10.27, 10.38, 7.421], [7.623, 0.355, 9.27], [9.988, 9.17, 8.435], [6.169, 7.696, 7.022], [6.127, 0.39, 8.586], [5.45, 7.052, 9.809], [1.844, 5.258, 13.13], [9.416, 6.224, 5.664], [9.2, 7.764, 6.159], [8.116, 1.754, 8.556], [0.677, 6.406, 13.269], [4.499, 9.542, 12.832], [8.47, 7.227, 12.603], [1.39, 8.253, 10.368], [8.571, 9.499, 9.112], [10.389, 3.931, 8.961], [4.265, 5.838, 9.62], [7.552, 0.526, 10.896], [6.638, 2.886, 10.509], [2.143, 7.048, 9.665], [7.8, 8.933, 17.454], [9.216, 4.729, 6.318], [3.746, 9.859, 6.784], [6.428, 7.874, 8.645], [5.076, 3.48, 6.156], [2.205, 9.547, 6.244], [0.645, 10.102, 6.088], [0.906, 2.618, 6.419], [0.977, 9.071, 9.055], [0.717, 1.18, 5.616], [2.706, 5.513, 11.759], [3.995, 2.358, 6.685], [5.842, 6.102, 6.723], [2.51, 2.918, 6.293], [4.596, 0.791, 9.068], [4.316, 0.472, 10.65], [0.59, 2.769, 8.039], [10.373, 3.712, 5.742], [2.362, 9.148, 11.302], [10.183, 8.895, 5.393], [1.916, 10.085, 15.163], [1.387, 3.7, 12.999], [2.6, 5.359, 14.562], [9.767, 4.668, 22.785], [7.088, 6.66, 18.509], [8.067, 4.754, 19.161], [4.151, 3.575, 20.828], [1.018, 0.533, 23.078], [6.267, 8.442, 24.175], [2.763, 3.195, 24.177], [6.267, 9.916, 22.785], [2.19, 2.921, 15.405], [7.248, 10.483, 16.098], [6.266, 1.943, 22.592], [0.959, 0.734, 20.944], [4.557, 6.71, 20.81], [4.515, 1.898, 24.55], [1.017, 1.904, 24.55], [4.654, 0.922, 20.944], [5.921, 2.662, 20.623], [9.766, 3.197, 24.177], [2.768, 9.918, 22.791], [9.839, 7.385, 20.457], [6.264, 3.194, 24.177], [0.991, 5.986, 20.875], [1.017, 7.152, 24.551], [9.77, 8.446, 24.179], [2.722, 2.071, 20.504], [2.767, 1.946, 22.592], [9.242, 10.282, 15.558], [4.516, 0.532, 23.077], [4.514, 5.78, 23.07], [4.844, 0.162, 18.854], [6.27, 7.192, 22.588], [4.171, 9.753, 17.259], [8.012, 1.899, 24.548], [8.14, 9.963, 19.305], [3.831, 4.524, 16.725], [9.659, 2.137, 20.491], [8.018, 7.149, 24.544], [1.016, 5.785, 23.074], [6.428, 7.363, 20.41], [1.013, 4.346, 24.604], [2.423, 3.128, 18.747], [9.825, 0.693, 19.071], [4.973, 2.209, 18.783], [4.515, 4.34, 24.598], [1.01, 4.526, 19.254], [3.625, 8.124, 15.202], [9.773, 1.948, 22.593], [2.767, 8.444, 24.177], [8.984, 6.524, 16.071], [3.167, 1.676, 13.292], [9.743, 3.537, 18.967], [8.001, 0.752, 20.907], [8.015, 4.341, 24.599], [2.356, 8.46, 18.744], [9.769, 9.918, 22.79], [8.118, 6.001, 20.864], [0.972, 3.245, 20.81], [6.266, 4.665, 22.785], [2.648, 7.214, 20.354], [9.924, 8.78, 18.979], [4.518, 7.147, 24.544], [2.765, 7.195, 22.59], [9.777, 7.198, 22.591], [6.06, 4.456, 19.389], [8.015, 5.78, 23.072], [1.052, 8.576, 20.84], [2.763, 4.668, 22.788], [8.016, 0.53, 23.077], [4.519, 9.588, 24.602], [8.015, 9.59, 24.603], [1.019, 9.594, 24.607], [4.184, 4.195, 18.625], [9.169, 4.108, 14.347], [8.461, 2.602, 12.37], [0.351, 0.594, 15.736], [1.137, 10.325, 17.411], [1.228, 7.643, 16.47], [5.825, 7.189, 13.097], [2.786, 0.403, 19.322], [7.864, 4.314, 17.149], [0.071, 6.407, 16.949], [7.395, 7.259, 16.674], [9.982, 6.075, 18.754], [10.149, 2.228, 16.554], [4.701, 0.797, 13.538], [5.338, 8.317, 14.528], [6.614, 6.429, 10.755], [7.197, 8.624, 15.126], [6.828, 0.565, 18.027], [8.699, 3.219, 15.931], [2.793, 5.669, 19.08], [2.526, 8.97, 16.579], [5.747, 6.856, 15.861], [5.94, 9.142, 19.65], [8.137, 8.501, 20.735], [1.016, 9.954, 19.39], [5.497, 10.348, 14.967], [1.12, 4.852, 16.874]]}, "structure_after_r2SCAN": {"cell_angstrom": [10.5, 10.5, 30.0], "elements": "Si Si Si O O Si O Si O O O O O Si O Si O Si O O O Si O O Si O O O O O Si Si Si O Si Si O Si O O O O Si O Si O O O O O Si Si O O O Si Si O O O Si O O Si O O O O O O O O O O Hf O Hf Hf Hf O O Hf O O O O O O Hf Hf O Hf Hf O O Hf Hf O O Hf Hf Hf O O O Hf O Hf O Hf Hf O O O O O Hf O O Hf O O O O O O O O O O Hf O O O O O Hf O O Hf O O O Hf O O Ta O O O O O Ga Ta O O Ga Ta O O O Ta O Ta O O O Ta O O", "tags": "01111111100001010101110111110010001100111110011111000000000100001001011121112222112112211221212212122121211122121112112211112121121122212122222111111111111111111111111111", "positions_angstrom": [[6.223, 4.49, 6.762], [2.649, 5.65, 10.111], [7.576, 3.192, 9.204], [0.656, 1.635, 14.106], [7.241, 4.989, 12.851], [9.978, 6.691, 12.225], [9.092, 3.563, 9.897], [8.673, 4.204, 12.804], [7.539, 2.143, 15.596], [4.187, 0.811, 6.111], [7.568, 8.087, 6.213], [6.368, 3.982, 8.289], [7.666, 4.291, 6.014], [2.556, 4.641, 15.945], [9.73, 7.758, 7.694], [1.979, 2.564, 13.919], [4.166, 2.169, 8.305], [7.196, 1.936, 11.717], [9.373, 4.705, 7.948], [9.644, 5.126, 11.868], [8.036, 3.546, 20.652], [3.987, 9.509, 11.321], [4.89, 8.663, 6.566], [0.105, 7.678, 11.107], [7.063, 6.52, 12.34], [4.762, 8.324, 10.574], [1.316, 4.67, 9.612], [6.148, 1.705, 12.863], [3.679, 10.112, 8.405], [10.27, 10.38, 7.421], [7.63, 0.367, 9.268], [9.988, 9.17, 8.435], [6.169, 7.696, 7.022], [6.127, 0.39, 8.586], [5.464, 7.075, 9.828], [1.891, 5.387, 13.15], [9.416, 6.224, 5.664], [9.2, 7.764, 6.159], [8.105, 1.769, 8.546], [0.681, 6.48, 13.306], [4.52, 9.618, 12.866], [8.505, 7.281, 12.6], [1.427, 8.266, 10.356], [8.571, 9.499, 9.112], [10.389, 3.931, 8.961], [4.287, 5.86, 9.63], [7.595, 0.574, 10.893], [6.666, 2.928, 10.526], [2.175, 7.08, 9.611], [7.902, 9.161, 17.503], [9.216, 4.729, 6.318], [3.746, 9.859, 6.784], [6.428, 7.874, 8.645], [5.076, 3.48, 6.156], [2.205, 9.547, 6.244], [0.645, 10.102, 6.088], [0.906, 2.618, 6.419], [0.977, 9.071, 9.055], [0.717, 1.18, 5.616], [2.701, 5.646, 11.752], [3.995, 2.358, 6.685], [5.842, 6.102, 6.723], [2.51, 2.918, 6.293], [4.596, 0.791, 9.068], [4.325, 0.491, 10.652], [0.59, 2.769, 8.039], [10.373, 3.712, 5.742], [2.396, 9.154, 11.303], [10.183, 8.895, 5.393], [2.084, 10.351, 15.261], [1.467, 3.827, 13.036], [2.682, 5.522, 14.565], [9.893, 4.957, 22.848], [7.255, 6.923, 18.586], [8.197, 5.014, 19.216], [4.273, 3.851, 20.876], [1.144, 0.822, 23.141], [6.393, 8.73, 24.238], [2.889, 3.484, 24.24], [6.393, 10.204, 22.849], [2.284, 3.1, 15.452], [7.338, 10.674, 16.13], [6.393, 2.232, 22.655], [1.084, 1.009, 21.013], [4.687, 6.983, 20.881], [4.641, 2.187, 24.613], [1.143, 2.192, 24.613], [4.785, 1.199, 21.006], [6.052, 2.949, 20.69], [9.893, 3.486, 24.24], [2.894, 10.207, 22.855], [9.965, 7.654, 20.513], [6.39, 3.483, 24.24], [1.12, 6.259, 20.931], [1.143, 7.44, 24.614], [9.896, 8.735, 24.242], [2.853, 2.343, 20.569], [2.893, 2.234, 22.655], [9.353, 10.505, 15.642], [4.643, 0.82, 23.14], [4.641, 6.069, 23.134], [4.982, 0.426, 18.923], [6.396, 7.481, 22.651], [4.308, 9.998, 17.347], [8.139, 2.188, 24.612], [8.269, 10.225, 19.357], [3.944, 4.721, 16.748], [9.786, 2.409, 20.549], [8.144, 7.437, 24.607], [1.142, 6.074, 23.138], [6.559, 7.629, 20.473], [1.139, 4.634, 24.667], [2.568, 3.386, 18.815], [9.964, 0.959, 19.139], [5.128, 2.477, 18.841], [4.642, 4.628, 24.661], [1.152, 4.786, 19.313], [3.758, 8.291, 15.324], [9.899, 2.236, 22.657], [2.894, 8.733, 24.24], [9.135, 6.728, 16.112], [3.264, 1.841, 13.332], [9.878, 3.801, 19.032], [8.126, 1.026, 20.955], [8.141, 4.63, 24.663], [2.492, 8.717, 18.816], [9.895, 10.207, 22.854], [8.259, 6.271, 20.923], [1.107, 3.518, 20.872], [6.392, 4.954, 22.848], [2.783, 7.47, 20.411], [10.048, 9.043, 19.043], [4.644, 7.435, 24.607], [2.892, 7.484, 22.653], [9.904, 7.486, 22.654], [6.186, 4.742, 19.456], [8.142, 6.069, 23.136], [1.181, 8.85, 20.908], [2.89, 4.956, 22.852], [8.143, 0.819, 23.14], [4.645, 9.877, 24.665], [8.142, 9.879, 24.666], [1.145, 9.882, 24.67], [4.322, 4.448, 18.658], [9.22, 4.238, 14.355], [8.498, 2.664, 12.396], [0.458, 0.824, 15.821], [1.256, 10.568, 17.488], [1.348, 7.901, 16.548], [5.905, 7.291, 13.16], [2.913, 0.674, 19.392], [7.964, 4.55, 17.208], [0.218, 6.632, 16.994], [7.552, 7.464, 16.729], [10.128, 6.337, 18.801], [10.232, 2.466, 16.602], [4.742, 0.876, 13.56], [5.453, 8.451, 14.585], [6.626, 6.472, 10.787], [7.319, 8.801, 15.166], [6.952, 0.802, 18.063], [8.761, 3.425, 15.979], [2.94, 5.928, 19.136], [2.668, 9.21, 16.654], [5.902, 7.03, 15.935], [6.059, 9.403, 19.731], [8.263, 8.773, 20.79], [1.148, 10.223, 19.469], [5.582, 10.477, 14.993], [1.265, 5.078, 16.918]]}, "run_times": ["melt and quench of 2 cells with the learned potential PET-MAD, 64 runs (170 atoms): 2,412 to 5,219 s each on 4 vCPUs (AMD EPYC, Intel Xeon).", "r²SCAN relaxation, 128 runs (170 atoms): 120 to 754 s each on 16 vCPUs (AMD EPYC, Intel Xeon).", "HSE06 single point, 4 runs (170 atoms): 473 to 785 s each on 16 vCPUs (AMD EPYC, Intel Xeon)."]}